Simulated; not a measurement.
{"formula": "CrNbO4", "space_group": "C2/m", "property": "effective masses", "method": {"name": "r²SCAN+U without spin–orbit coupling or phonons, as the bare bands' conductivity masses, averaged over each edge's carriers at 300 K", "program": "The DFT code and BoltzTraP2 26.3.1"}, "notes": ["A carrier's mass is the harmonic mean over directions.", "The distance to the next band is the least at one k-point, among the states within 0.1 eV of the edge.", "The masses are averaged over magnetic domains.", "The moments are held in their order, which a real crystal may have lost at 300 K. Another order, even of nearly the same energy, can halve or double a heavy mass.", "These masses can depend strongly on the U, and with the same U two codes differed by a quarter in one of our tests. Real carriers in such a crystal may hop as small polarons, which are left out.", "The remaining notes are on the crystal's structure and ground state.", "In our tests on oxides, the gap in r²SCAN with a U missed measured ones by 0.5 eV on average, and was about as often too wide as too narrow.", "r²SCAN+U can choose the wrong magnetic order, or give one to a crystal that really has none."], "caution": "Some of these results are doubtful; see the notes after them.", "values": {"electron_mass_mₑ": 2.5, "electron_masses_by_direction_mₑ": {"at 3° from c": 0.89, "at 3° from the normal to the bc plane": 21, "along b": 25}, "electron_density_of_states_mass_mₑ": 5.6, "effective_density_of_conduction_states_at_300_K_per_cm3": 3.3e+20, "distance_to_the_next_conduction_band_of_its_spin_eV": 0.01, "hole_mass_mₑ": 3.8, "hole_masses_by_direction_mₑ": {"along c": 1.9, "normal to the bc plane": 7.4, "along b": 7.9}, "hole_density_of_states_mass_mₑ": 4.0, "effective_density_of_valence_states_at_300_K_per_cm3": 2e+20, "distance_to_the_next_valence_band_of_its_spin_eV": 0.03}, "structure": {"cell": {"a": 9.571, "b": 8.759, "c": 7.747, "beta": 113.84}, "sites": [["Cr", "4g", 0, 0.1824, 0], ["Cr", "4i", 0.1821, 0, 0.3417], ["Nb", "4h", 0, 0.2226, 0.5], ["Nb", "4i", 0.2233, 0, 0.8585], ["O", "4i", 0.1473, 0, 0.0693], ["O", "4i", 0.1536, 0, 0.58], ["O", "8j", 0.0025, 0.15, 0.2547], ["O", "8j", 0.1536, 0.3371, 0.0747], ["O", "8j", 0.1627, 0.3462, 0.5843]], "relaxed_in": "r²SCAN+U (U = 1 eV on Cr)", "starting_structure": "a calculated one from the Alexandria database"}, "ground_state": {"method": "r²SCAN+U", "program": "dft", "energy_above_hull_meV_per_atom": 39, "magnetic_order": "antiferromagnetic"}, "notes_on_the_results": {"notes": ["The magnetic cell is twice as large as the crystal's primitive cell. That folds the bands, so the next band can be the same one, brought from another wavevector.", "The remaining notes are on the crystal's structure and ground state.", "The crystal lies 39 meV per atom above another structure of this formula, one from Alexandria in space group C2/m too but with its atoms arranged differently."], "on_the_method": {"known_error": "We have no test on magnets or on bands as narrow as its holes', whose masses depend strongly on the functional and the U, and whose real carriers often hop as small polarons."}}, "run_times": {"this_property": ["r²SCAN+U single point with band energies, 9 runs (48 atoms, 72 k-points, spin-polarised): from 64 s (bands at 61 k-points) to 5.5 min (bands at 160 k-points) on 16 vCPUs, summing to 30 min.", "BoltzTraP2, band interpolation and Boltzmann transport (48 atoms, 36 bands, 584 irreducible k-points): 18 s on 4 vCPUs (AMD EPYC).", "Together these used 8.1 vCPU-hours."]}}